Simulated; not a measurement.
{"formula": "NiPdCuSb", "space_group": "F-43m", "property": "relaxed structure and formation energy", "method": {"name": "r²SCAN", "program": "dft", "known_error": "On compounds other than oxides and halides in our tests, it missed measured formation enthalpies by 0.06 eV per atom and volumes by 1.6% on average. Its competing phases and elements may have used any of our builds. Put on one zero, their energies agreed within 0.13 meV per atom in nine of ten, but about one magnetic run in fifty ended in another state."}, "notes": ["A learned potential took the relaxation's first steps, and DFT finished it. No distortion of lower symmetry was looked for, except any that an order of spins or orbitals brings, so the crystal may be unstable against one.", "The values with spin–orbit coupling rest on a further run, with no atom moved. All the others leave it out.", "The hull is built from a list of measured and predicted phases of these elements, in the same method. Most of those were relaxed by a learned potential and then loosely by DFT, which in a few left the potential's cell as it was.", "In our tests the cohesive energies of 22 transition metals missed by 0.4 eV per atom on average, and a compound carries its elements' errors in proportion.", "The states at the Fermi level are averaged over about 0.1 eV.", "Our list of phases has no other structure of this formula, so none was compared."], "values": {"formation_energy_eV_per_atom": -0.119, "energy_above_hull_meV_per_atom": 115, "cohesive_energy_eV_per_atom": 3.92, "band_gap_eV": 0.0, "states_at_fermi_level_per_eV_per_atom": 0.45, "unenhanced_sommerfeld_coefficient_mJ_per_K2_per_mol_of_atoms": 1.07, "density_g_per_cm3": 10.07, "volume_Å3_per_atom": 14.45, "magnetic_order": "none", "formation_energy_with_spin_orbit_eV_per_atom": -0.114, "band_gap_with_spin_orbit_eV": 0.0, "states_at_fermi_level_with_spin_orbit_per_eV_per_atom": 0.45, "dimensions_of_bonding": 3, "is_polar": false, "nearest_neighbours_Å": {"Ni–Cu": 2.66, "Ni–Sb": 2.66, "Pd–Cu": 2.66}, "neighbours": {"Ni": "4 Cu at 2.66 Å, 4 Sb at 2.66 Å and 6 Pd at 3.07 Å", "Pd": "4 Cu at 2.66 Å, 4 Sb at 2.66 Å and 6 Ni at 3.07 Å", "Cu": "4 Ni at 2.66 Å, 4 Pd at 2.66 Å and 6 Sb at 3.07 Å", "Sb": "4 Ni at 2.66 Å, 4 Pd at 2.66 Å and 6 Cu at 3.07 Å"}, "lowest_mixture_of_other_formulas": [{"formula": "Pd8Sb3", "space_group": "R-3c", "share_of_atoms": 0.344, "formation_energy_eV_per_atom": -0.45, "structure_is_from": "the Materials Project"}, {"formula": "NiSb", "space_group": "P6_3/mmc", "share_of_atoms": 0.312, "formation_energy_eV_per_atom": -0.255, "structure_is_from": "the Materials Project"}, {"formula": "Cu", "share_of_atoms": 0.25}, {"formula": "Ni", "share_of_atoms": 0.094}], "energy_above_that_mixture_meV_per_atom": 115}, "structure": {"cell": {"a": 6.137}, "sites": [["Ni", "4a", 0, 0, 0], ["Pd", "4b", 0.5, 0.5, 0.5], ["Cu", "4c", 0.25, 0.25, 0.25], ["Sb", "4d", 0.75, 0.75, 0.75]], "relaxed_in": "r²SCAN", "before_relaxation": {"source": "a calculated one from the Alexandria database", "space_group": "F-43m", "cell": {"a": 6.207}, "sites": [["Ni", "4a", 0, 0, 0], ["Pd", "4b", 0.5, 0.5, 0.5], ["Cu", "4c", 0.25, 0.25, 0.25], ["Sb", "4d", 0.75, 0.75, 0.75]]}}, "notes_on_the_results": {"notes": ["The formation energy is relative to ferromagnetic fcc Ni, fcc Pd (ferromagnetic in r²SCAN, unlike the real metal; the moments lower that metal by about 10 meV per Pd atom), fcc Cu and rhombohedral Sb.", "No lower state came from starting with parallel or opposed spins."]}, "run_times": {"relaxation_and_ground_state": ["The learned potential PET-OMat, first guess at the structure, which DFT may not use (4 atoms): 8 s on 4 vCPUs (Intel Xeon).", "r²SCAN single point, 7 runs: from 4 s (4 atoms, 8×8×8 k-mesh, light settings) to 16 s (8 atoms, 256 k-points, spin-polarised, light settings) on 4 vCPUs (AMD EPYC), summing to 63 s.", "r²SCAN relaxation, 2 runs (4 atoms, 4 steps): 7 s (9×9×9 k-mesh) and 14 s (15×15×15 k-mesh) on 4 vCPUs (AMD EPYC).", "r²SCAN single point with band energies (4 atoms, 9×9×9 k-mesh, bands at 132 k-points): 8 s on 4 vCPUs (AMD EPYC).", "r²SCAN single point with density of states (4 atoms, 13×13×13 k-mesh): 10 s on 4 vCPUs (AMD EPYC).", "r²SCAN+SOC single point with density of states (4 atoms, 13×13×13 k-mesh): 7 s on 16 vCPUs (AMD EPYC).", "Together these used 9.2 vCPU-minutes."]}}